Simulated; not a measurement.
{"formula": "Ge4Se3S", "space_group": "P-1", "property": "a dopant's or impurity's charge states, levels and formation energy", "of": {"defect": "B on Ge's site", "site": ["Ge", "2i", 0.1277, 0.246, 0.1248]}, "series": ["Guests on Ge's site in Ge4Se3S (P-1)", "B on Ge's site in different crystals"], "results": {"r²SCAN+rVV10": {"method": {"name": "r²SCAN+rVV10 supercell at one k-point, searched from several starting structures in PBEsol, corrected for its size, and set against HSE06's band edges, with the energies of the states that are stable or nearly so from a larger supercell of 144 atoms at four k-points", "program": "VASP 6.6.1 for the supercells and the alignment of the band edges, and our DFT code for the host's permittivities, gap in HSE06 and competing phases, with our own scripts for the search, the relaxations and the size correction", "known_error": "As it's run here, 23 levels of single acceptors were 0.20 eV from measured ones on average, or 48% of their mean depth, and mostly too deep. It gave no value for 1 more, which may be the harder ones. The tests of the method as it's run here weren't blind: the calculation, and our rules for which values count, were refined after results on those cases had been seen, though nothing was fitted to them. With earlier builds and no larger supercell, a blind test missed our pass mark on 15 acceptors, whose depths were 0.20 eV from measured ones on average (75% of the mean depth), and mostly too large. Formation energies were checked only for 8 interstitial 3d metals in Si, and were 0.43 eV (16%) from measured ones on average, and mostly too low.", "formation_energies": "They are VASP's, all raised by 0.02 eV, which is our DFT code's difference from it on single points at a charge of +1, each with its own elements. That is because VASP's PAW files here are lighter."}, "values": {"host_band_gap_in_HSE06_eV": 1.46, "stable_charges": [1, -1], "transition_levels": [{"charges": "+1/-1", "above_valence_band_eV": 0.99, "below_conduction_band_eV": 0.47}], "formation_energy_with_fermi_level_at_valence_band_top_eV": {"+1": 1.09, "-1": 3.06}, "formation_energy_with_fermi_level_in_mid_gap_eV": 1.81, "growth_for_these_energies": {"favours_the_defect": "most", "chemical_potentials_from_elements_at_0_K_eV": {"B": -0.38, "Ge": 0.0}, "in_equilibrium_with": ["the phases into which the crystal would decompose, in its place", "elemental Ge", "solid GeS₂ from the Materials Project", "solid BS from our own calculations"]}}, "bader_charges": {"method": "Bader's partition of r²SCAN+rVV10's density in our DFT code, on VASP's structures and spins, in units of e. They are usually much smaller than formal charges.", "by_the_cell's_charge": {"+1": {"guest": 0.92, "atom_that_it_replaces": 0.69, "nearest_neighbours": [{"element": "Se", "count": 3, "mean_charge": -0.66, "in_the_perfect_crystal": -0.68}]}, "−1": {"guest": 0.42, "atom_that_it_replaces": 0.69, "nearest_neighbours": [{"element": "Ge", "count": 1, "mean_charge": 0.54, "in_the_perfect_crystal": 0.69}, {"element": "Se", "count": 3, "mean_charge": -0.66, "in_the_perfect_crystal": -0.68}]}}}, "second_code": {"method": "Our DFT code repeated the stable states in r²SCAN+rVV10 as single points on VASP's structures and spins, with its own PAW files and its own energies of the elements. It then searched each for a lower electronic state, with the spin free and the atoms held. The structures, the band edges, any change in a larger supercell and any hydrogen-like estimate are taken from the first calculation, so those aren't checked.", "levels_above_valence_band": {"(+1/−1)": {"VASP_eV": 0.99, "dft_eV": 0.99, "difference_as_percent_of_the_gap": 0.4}}, "formation_energy_from_the_elements_in_mid_gap": {"VASP_eV": 1.42, "dft_eV": 1.44, "difference_as_percent": 1.6}, "search_by_charge": {"+1": "It found no state more than 0.05 eV lower.", "−1": "It found no state more than 0.05 eV lower."}}}, "HSE06": {"method": {"name": "HSE06 supercell at one k-point, with the atoms relaxed from where r²SCAN+rVV10 left them after a search in PBEsol, and corrected for its size, with r²SCAN+rVV10's changes of energy in a larger supercell of 144 atoms at four k-points", "program": "Our DFT code, after the semilocal runs in VASP 6.6.1, with our own scripts for the search, the relaxations and the size correction", "known_error": "As it's run here, 22 levels of single acceptors were 0.12 eV from measured ones on average, or 29% of their mean depth. It gave no value for 2 more, which may be the harder ones. The tests of the method as it's run here weren't blind: the calculation, and our rules for which values count, were refined after results on those cases had been seen, though nothing was fitted to them."}, "values": {"host_band_gap_eV": 1.47, "stable_charges": [1, -1], "transition_levels": [{"charges": "+1/-1", "above_valence_band_eV": 1.07, "below_conduction_band_eV": 0.4}]}}, "DD-RSH-CAM": {"method": {"name": "DD-RSH-CAM supercell at one k-point, with the atoms relaxed from where r²SCAN+rVV10 left them after a search in PBEsol, and corrected for its size, with r²SCAN+rVV10's changes of energy in a larger supercell of 144 atoms at four k-points", "program": "Our DFT code, after the semilocal runs in VASP 6.6.1, with our own scripts for the search, the relaxations and the size correction", "known_error": "As it's run here, 20 levels of single acceptors were 0.53 eV from measured ones on average, or 122% of their mean depth, and mostly too deep. We count that as a miss. It gave no value for 4 more, which may be the harder ones. The tests of the method as it's run here weren't blind: the calculation, and our rules for which values count, were refined after results on those cases had been seen, though nothing was fitted to them."}, "values": {"host_band_gap_eV": 1.41, "stable_charges": [1, -1], "transition_levels": [{"charges": "+1/-1", "above_valence_band_eV": 1.06, "below_conduction_band_eV": 0.35}]}}}, "agreement": "The functionals r²SCAN+rVV10, HSE06 and DD-RSH-CAM agree that this defect can turn positive (a donor level) or negative (an acceptor level), and that it is stable at a charge of +1 and −1. A level counts here however deep it is, and needn't dope the crystal. The one level that can be compared is (+1/−1): r²SCAN+rVV10, HSE06 and DD-RSH-CAM put it 68%, 73% and 75% of the way up their gaps, and differ by 7% of the gap. These results aren't independent: the hybrids start from r²SCAN+rVV10's structures and spins, or from each other's, and try no other charge, and r²SCAN+rVV10 takes HSE06's band edges.", "formation_energy_from_the_elements_in_mid_gap": {"about": "The guest comes from its element at 0 K, and any atom that it replaces returns to its own, so no compound limits their chemical potentials. The Fermi level is in the middle of HSE06's gap, and each method has its own lowest charge there. The elements have r²SCAN's structures and magnetic orders in each method, but for weak moments and moves worth under 0.05 eV, and any change that r²SCAN found in a larger supercell is added in each. Unless it's noted otherwise, the r²SCAN and rev-vdW-DF2 values are VASP's, shifted by our DFT code's difference from it on single points in r²SCAN. The HSE06 value comes from the same code and supercells as its levels, with no dispersion forces. The rev-vdW-DF2 value comes from single points in VASP on r²SCAN's structures and spins, at each charge within 0.5 eV of the lowest in r²SCAN. HSE06's and rev-vdW-DF2's formation energies haven't been checked against measurements.", "r²SCAN+rVV10": {"program": "VASP, shifted towards our DFT code", "charge": 1, "energy_eV": 1.44}, "HSE06": {"program": "our DFT code", "charge": 1, "energy_eV": 1.32, "by_charge_with_fermi_level_at_valence_band_top_eV": {"+1": 0.59, "−1": 2.73}}, "rev-vdW-DF2": {"program": "VASP, shifted towards our DFT code", "charge": 1, "energy_eV": 1.56}, "agreement": {"on_the_sign": "they agree", "spread_eV": 0.24, "spread_as_percent_of_the_mean_size": 17}}, "explaining_quantities": {"about": "These are for the first supercell, and the charges that came out stable, except those whose energy is only an estimate. Each functional relaxes from the last one's structure, and stops once it's predicted to gain under 8 meV more (16 in r²SCAN, after its first step), so distances may be a few hundredths of an Å off its own minimum, or still the last one's. One k-point can split bonds that should be equal, by as much as 6% for a soft centre in a narrow gap, and so a splitting of that size doesn't show a real distortion. A guest's move off its site may be false too. Orbitals are Kohn–Sham ones at the supercell's one k-point, which misses the band edges, and count from that functional's own valence-band top with no correction for the cell's charge, so they aren't transition levels. The nearest atoms needn't all be bonded.", "host_band_edges_on_r²SCAN+rVV10's_structure_with_the_mean_potentials_aligned": {"r²SCAN+rVV10": {"valence_band_top_eV": 0.0, "conduction_band_bottom_eV": 1.1}, "HSE06": {"valence_band_top_eV": -0.16, "conduction_band_bottom_eV": 1.3}}, "host_static_permittivity_in_r²SCAN_principal_values": [17.0, 17.6, 21.9], "r²SCAN+rVV10": {"moments_and_shares": "within VASP's atomic spheres", "nearest_atoms_of_the_replaced_atom_Å": {"Se": [2.54, 2.55, 2.57]}, "by_charge": {"+1": {"nearest_atoms_Å": {"Se": [1.95, 1.95, 1.98]}, "guest_off_its_site_Å": 1.19, "largest_move_of_a_host_atom_Å": 0.49, "the_cell's_moment_μB": 0, "highest_filled_orbital": {"eV": -0.22, "percent_on_the_guest": 0}, "lowest_empty_orbital": {"eV": 1.23, "percent_on_the_guest": 6}}, "-1": {"nearest_atoms_Å": {"Se": [2.07, 2.09, 2.11], "Ge": [2.18]}, "guest_off_its_site_Å": 0.59, "largest_move_of_a_host_atom_Å": 1.69, "the_cell's_moment_μB": 0, "highest_filled_orbital": {"eV": 0.0, "percent_on_the_guest": 7}, "lowest_empty_orbital": {"eV": 1.27, "percent_on_the_guest": 0}}}}, "HSE06": {"moments_and_shares": "Hirshfeld's and Voronoi's, in our DFT code", "nearest_atoms_of_the_replaced_atom_Å": {"Se": [2.54, 2.54, 2.56]}, "by_charge": {"+1": {"nearest_atoms_Å": {"Se": [1.94, 1.95, 1.98]}, "guest_off_its_site_Å": 1.19, "largest_move_of_a_host_atom_Å": 0.48, "the_cell's_moment_μB": 0, "highest_filled_orbital": {"eV": -0.22, "percent_on_the_guest": 0}, "lowest_empty_orbital": {"eV": 1.6, "percent_on_the_guest": 5}}, "-1": {"nearest_atoms_Å": {"Se": [2.06, 2.08, 2.1], "Ge": [2.18]}, "guest_off_its_site_Å": 0.56, "largest_move_of_a_host_atom_Å": 1.69, "the_cell's_moment_μB": 0, "highest_filled_orbital": {"eV": -0.01, "percent_on_the_guest": 8}, "lowest_empty_orbital": {"eV": 1.65, "percent_on_the_guest": 0}}}}, "DD-RSH-CAM": {"moments_and_shares": "Hirshfeld's and Voronoi's, in our DFT code", "nearest_atoms_of_the_replaced_atom_Å": {"Se": [2.55, 2.55, 2.57]}, "by_charge": {"+1": {"nearest_atoms_Å": {"Se": [1.95, 1.95, 1.98]}, "guest_off_its_site_Å": 1.21, "largest_move_of_a_host_atom_Å": 0.48, "the_cell's_moment_μB": 0, "highest_filled_orbital": {"eV": -0.2, "percent_on_the_guest": 0}, "lowest_empty_orbital": {"eV": 1.56, "percent_on_the_guest": 4}}, "-1": {"nearest_atoms_Å": {"Se": [2.06, 2.08, 2.11], "Ge": [2.19]}, "guest_off_its_site_Å": 0.59, "largest_move_of_a_host_atom_Å": 1.68, "the_cell's_moment_μB": 0, "highest_filled_orbital": {"eV": 0.0, "percent_on_the_guest": 8}, "lowest_empty_orbital": {"eV": 1.61, "percent_on_the_guest": 0}}}}}, "structure": {"host": {"relaxed_in": "r²SCAN+rVV10", "relaxed_by": "our DFT code", "cell": {"a": 5.879, "b": 5.879, "c": 11.485, "alpha": 101.76, "beta": 102.22, "gamma": 100.71}, "sites": [["Ge", "2i", 0.1277, 0.246, 0.1248], ["Ge", "2i", 0.2418, 0.616, 0.6208], ["Ge", "2i", 0.2437, 0.8702, 0.3798], ["Ge", "2i", 0.3627, 0.2547, 0.8678], ["Se", "2i", 0.2075, 0.697, 0.1512], ["Se", "2i", 0.2975, 0.8064, 0.8498], ["Se", "2i", 0.3033, 0.2989, 0.3545], ["S", "2i", 0.1889, 0.2112, 0.6502]], "starting_structure": "an ordered model of a disordered alloy, made by putting other elements into a structure from the Materials Project or the Crystallography Open Database and relaxing it with the learned potential PET-OMat"}, "defect_in_r²SCAN+rVV10": {"supercell_vectors_Å": [[-11.759, 0.017, -0.021], [3.539, -2.952, -10.849], [-3.71, -11.548, 0.007]], "the_16_nearest_atoms_from_the_guest_by_charge_Å": {"+1": [["Se", -1.69, -0.73, -0.64], ["Se", 0.95, -0.77, 1.52], ["Se", 0.38, 1.86, -0.58], ["Ge", -0.22, 2.62, 1.97], ["Ge", -2.64, -0.07, 2.19], ["S", -2.58, 2.26, 1.52], ["Ge", -1.69, -3.31, -0.84], ["Ge", 2.97, 2.34, -0.83], ["Ge", 1.03, -3.38, 1.76], ["Ge", 3.55, -0.29, 1.79], ["Se", 1.52, -3.61, -0.73], ["Se", 3.86, -0.75, -0.72], ["Ge", -2.97, 2.53, -0.92], ["Se", -0.83, 0.73, -4.0], ["S", -1.34, -3.72, 1.5], ["S", 3.42, 2.11, 1.52]], "-1": [["Se", 0.68, -0.48, 1.9], ["Se", 0.18, 2.07, -0.16], ["Se", -2.06, -0.48, -0.01], ["Ge", 0.03, -1.31, -1.74], ["Se", 1.27, -3.36, -0.19], ["Ge", -0.34, 2.76, 2.34], ["Ge", -2.03, -3.02, -0.41], ["Se", -0.98, 0.86, -3.49], ["Se", 3.72, -0.52, -0.2], ["Ge", 2.71, 2.58, -0.4], ["Ge", 0.74, -3.01, 2.31], ["Ge", 3.23, -0.09, 2.3], ["Ge", 2.41, 0.69, -3.23], ["Ge", -2.89, 0.17, 2.91], ["Ge", -3.15, 2.73, -0.34], ["S", -2.74, 2.5, 2.06]]}}}, "notes": {"on all the methods": ["Charges from +1 to −1 were calculated, in a supercell of 64 atoms whose images lie 11.8 Å apart. There, at one mean-value k-point, away from Γ, VASP relaxed 60 defect structures with PBEsol, and then, with r²SCAN+rVV10, the best at each charge that the defect held. A relaxation stops, often at its first step in the second functional, once it is predicted to gain under 4 meV more in the first or 8 meV in the second (16 after its first step), and that gain is counted. One that runs out of steps may have up to 50 meV left. The size correction (after Kumagai and Oba) uses a static permittivity of 17 to 22 by axis. Of the structures in PBEsol, 16 began from random distortions on the reported site, at charges of +1 and −1, and nine of these came to no usable end. Where PBEsol left other forms near the best there, the lowest few were relaxed in r²SCAN+rVV10 too. Last, four in PBEsol began from the best structure of a nearby charge. That stage found no clearly lower state that is counted. Since the first supercell's size can decide between close structures, one more of them, at a charge of +1, was relaxed in r²SCAN+rVV10 in a larger one too. No clearly lower state came of that. Each of three sites of Ge had its own search through the charges. The numbers here are for the site Ge1, on which the defect costs least in r²SCAN+rVV10, to within 0.05 eV, at a charge of +1. Of the four sites that Ge has, only three were calculated.", "The levels on the other sites are only for information, and are from r²SCAN+rVV10's energies in the first supercell, counted from HSE06's valence-band top. On Ge2 it costs 0.04 eV more in mid-gap, and has (+1/−1) at 0.94 eV. On Ge3 it costs 0.02 eV more in mid-gap, and has (+1/−1) at 0.97 eV.", "Only the nearest neighbours are listed, so longer bonds may be left out.", "An element's sites are numbered in the order in which the structure lists them.", "Every value leaves out spin–orbit coupling, which in r²SCAN+rVV10 hardly changes the host's gap.", "The host was relaxed with its symmetry kept. On a coarser k-mesh that both codes took, VASP's gap with the supercell's PAW files differs from our DFT code's in HSE06 by −0.006 eV (−0.4%), and in DD-RSH-CAM by +0.026 eV (+1.8%).", "DD-RSH-CAM's share of exact exchange comes from the electronic permittivity in r²SCAN, and wasn't made self-consistent. Fitted to the screening in the random-phase approximation on r²SCAN's bands, its inverse range is 1.24 Å⁻¹.", "The search can still miss a lower structure. In 91 settled defects of a random sample, twelve further random starting structures at each charge that they held lowered the least energy at some Fermi level by over 0.1 eV in 11, in r²SCAN's first supercell. The median of those falls was 0.4 eV (17% of the gap), and the largest 1.9 eV. Counting unstable charges too, 27 of 424 states fell by over 0.1 eV. This record's values include no such further random structures.", "To scale any error here, 0.1 eV is 6.9% of this crystal's gap in HSE06. The tests and other runs of ours that the methods' notes cite mostly used earlier builds of the programs."], "on r²SCAN+rVV10": ["Aligned by the mean electrostatic potential, HSE06's valence-band top lies 0.16 eV below r²SCAN+rVV10's, and its conduction-band bottom 0.19 eV above r²SCAN+rVV10's, whose gap is 1.10 eV with the supercell's settings. Unless it is said below, a deep level stays put while those edges move, so its depth changes by that edge's shift.", "With r²SCAN+rVV10, VASP also relaxed the states that are stable or nearly so in a larger supercell, of 144 atoms whose images lie 15.6 Å apart, and corrected them likewise. That changed their energies by +0.03 eV at +1, +0.17 eV at 0 and +0.15 eV at −1. In that cell they and the perfect crystal were last relaxed with four k-points in place of one, which by itself changed their energies by up to 0.04 eV. The results include those changes, while the structures are the first cell's. Any other charge takes the change of the nearest one that was repeated. Counting from the valence-band top, the first cell alone gave (+1/−1) at 0.93 eV.", "The level (+1/−1) takes more than one electron at once (negative U), and there the charge 0 lies 0.46 eV higher by a hydrogen-like estimate.", "At a charge of −1, it has 3 Se at 2.07 to 2.11 Å and 1 Ge at 2.18 Å, where Ge had 3 Se at 2.55 Å, and lies 0.6 Å off the site, and one Ge atom has moved 1.7 Å towards the defect's site. At a charge of +1, it has 3 Se at 1.95 to 1.98 Å, where Ge had 3 Se at 2.55 Å, and lies 1.2 Å off the site.", "These energies put the crystal 31 meV per atom above its competing phases of other formulas, so it is taken as level with them, which narrows the chemical potentials' range or fixes them.", "The chemical potentials rest on energies at 0 K in r²SCAN+rVV10, by our DFT code, of the elements, the host and any competing phases, each relaxed within its symmetry and searched for lower magnetic states in small cells. Those phases were picked from lists of known and predicted crystals by earlier calculations and learned potentials' estimates, so one may have been missed. Unmeasured cells that seem to be only the host with a little of the guest weren't counted.", "The potentials depend on a compound of which our lists have no measured structure. If it isn't really so stable, the defect would usually cost less."], "on HSE06": ["Our DFT code then relaxed the perfect cell and three of the defect's structures in HSE06, on the same lattice but without dispersion forces. The perfect cell's atoms moved by up to 0.02 Å, which gained 0.02 eV, and the defect's structures were given the same moves beforehand. The valence-band top and the gap of 1.47 eV are HSE06's by our DFT code for the crystal's own cell, whose atoms were relaxed likewise, but on a k-mesh and with its symmetry kept. That widened the gap by 0.01 eV.", "At each structure's end our DFT code searched for a lower electronic state, with the net spin free. The atoms were held in that search, so it can miss a state that is lower only once they have moved. For the states that count it found none more than 0.03 eV lower.", "With r²SCAN+rVV10, VASP also relaxed the states that are stable or nearly so in a larger supercell, of 144 atoms whose images lie 15.6 Å apart, and corrected them likewise. That changed their energies by +0.03 eV at +1, +0.17 eV at 0 and +0.15 eV at −1. In that cell they and the perfect crystal were last relaxed with four k-points in place of one, which by itself changed their energies by up to 0.04 eV. HSE06 wasn't run in that cell, and its energies at those charges are given the same changes. Any other charge takes the change of the nearest one that was repeated.", "As the Fermi level rises through the gap, the defect's charge goes from +1 to −1. (+1/−1) lies 1.07 eV above the valence-band top and 0.40 eV below the conduction-band bottom. It takes more than one electron at once (negative U), and there the charge 0 lies 0.38 eV higher by a hydrogen-like estimate.", "Counting from the valence-band top, the study from r²SCAN+rVV10's energies, in HSE06's gap of 1.46 eV on r²SCAN's structure, has (+1/−1) at 0.99 eV.", "At a charge of −1, it has 3 Se at 2.06 to 2.10 Å and 1 Ge at 2.18 Å, where Ge had 3 Se at 2.54 Å, and lies 0.6 Å off the site, and one Ge atom has moved 1.7 Å towards the defect's site. At a charge of +1, it has 3 Se at 1.94 to 1.98 Å, where Ge had 3 Se at 2.54 Å, and lies 1.2 Å off the site.", "The defect's own relaxation in HSE06 gained 0.01 eV at +1, 0.03 eV at 0 and 0.03 eV at −1."], "on DD-RSH-CAM": ["Our DFT code then relaxed the perfect cell and three of the defect's structures in DD-RSH-CAM, on the same lattice but without dispersion forces. The perfect cell's atoms moved by up to 0.02 Å, which gained 0.01 eV, and the defect's structures were given the same moves beforehand. The valence-band top and the gap of 1.41 eV are DD-RSH-CAM's by our DFT code for the crystal's own cell, whose atoms were relaxed likewise, but on a k-mesh and with its symmetry kept. That hardly changed the gap. DD-RSH-CAM's share of exact exchange falls from 100% at short range to 8% at long range, which is the inverse of the crystal's electronic permittivity, and is half way between at 0.4 Å.", "At each structure's end our DFT code searched for a lower electronic state, with the net spin free. The atoms were held in that search, so it can miss a state that is lower only once they have moved. For the states that count it found none more than 0.03 eV lower.", "With r²SCAN+rVV10, VASP also relaxed the states that are stable or nearly so in a larger supercell, of 144 atoms whose images lie 15.6 Å apart, and corrected them likewise. That changed their energies by +0.03 eV at +1, +0.17 eV at 0 and +0.15 eV at −1. In that cell they and the perfect crystal were last relaxed with four k-points in place of one, which by itself changed their energies by up to 0.04 eV. DD-RSH-CAM wasn't run in that cell, and its energies at those charges are given the same changes. Any other charge takes the change of the nearest one that was repeated.", "As the Fermi level rises through the gap, the defect's charge goes from +1 to −1. (+1/−1) lies 1.06 eV above the valence-band top and 0.35 eV below the conduction-band bottom. It takes more than one electron at once (negative U), and there the charge 0 lies 0.34 eV higher by a hydrogen-like estimate.", "Counting from the valence-band top, the study from r²SCAN+rVV10's energies, in HSE06's gap of 1.5 eV, has (+1/−1) at 0.99 eV. That puts (+1/−1) 0.47 eV below HSE06's conduction-band bottom.", "At a charge of −1, it has 3 Se at 2.06 to 2.11 Å and 1 Ge at 2.19 Å, where Ge had 3 Se at 2.55 Å, and lies 0.6 Å off the site, and one Ge atom has moved 1.7 Å towards the defect's site. At a charge of +1, it has 3 Se at 1.95 to 1.98 Å, where Ge had 3 Se at 2.55 Å, and lies 1.2 Å off the site.", "The defect's own relaxation in DD-RSH-CAM gained 0.02 eV at +1, 0.03 eV at 0 and 0.02 eV at −1."]}, "run_times": ["HSE06 single point, with a search for lower states, in our DFT code (64 atoms): 12 s on one H200.", "HSE06 relaxation, with a search for lower states, in our DFT code, 4 runs (64 atoms): 18 to 21 s each on one H200.", "HSE06 band edges of the host in our DFT code (16 atoms): 18 s on 16 vCPUs (AMD EPYC).", "HSE06 relaxation of the host's own cell in our DFT code (16 atoms): 236 s on 8 vCPUs (Intel Xeon).", "HSE06 band edges of the host in our DFT code (16 atoms): 35 s on 8 vCPUs (AMD EPYC).", "DD-RSH-CAM single point, with a search for lower states, in our DFT code (64 atoms): 27 s on one H200.", "DD-RSH-CAM relaxation, with a search for lower states, in our DFT code, 4 runs (64 atoms): 13 to 27 s each on one H200.", "DD-RSH-CAM band edges of the host in our DFT code (16 atoms): 32 s on 16 vCPUs (AMD EPYC).", "DD-RSH-CAM relaxation of the host's own cell in our DFT code (16 atoms): 495 s on 8 vCPUs (Intel Xeon).", "DD-RSH-CAM band edges of the host in our DFT code (16 atoms): 177 s on 8 vCPUs (Intel Xeon).", "HSE06 single point of a reference in our DFT code, 2 runs (2 to 12 atoms): 16 to 18 s each on 8 vCPUs (AMD EPYC).", "r²SCAN+rVV10 single point, with a search for lower states, in our DFT code, 3 runs (64 atoms): 49 to 58 s each on 8 vCPUs (AMD EPYC).", "r²SCAN+rVV10 single point of a reference in our DFT code, 2 runs (2 to 12 atoms): 3 s each on 8 vCPUs (AMD EPYC)."]}